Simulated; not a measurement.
{"material": "CaSnO₃/SrZr₀.₂₅Ti₀.₇₅O₃ on SrZr₀.₂₅Ti₀.₇₅O₃(001)", "family": "junctions of perovskite oxides", "design": {"substrate": "SrZr0.25Ti0.75O3", "face": "001", "first": "CaSnO3", "second": "SrZr0.25Ti0.75O3"}, "junction": "CaSnO₃/SrZr₀.₂₅Ti₀.₇₅O₃ on SrZr₀.₂₅Ti₀.₇₅O₃(001)", "structure": "perovskite", "substrate": "SrZr₀.₂₅Ti₀.₇₅O₃", "face": "(001)", "method": {"program": "dft", "version": "0.2.0 for most permittivities and relaxations of superlattices", "settings": "PAW at 520 eV. Each layer is relaxed in r²SCAN as a strained bulk crystal. Its band edges are those of a dielectric-dependent hybrid, which is PBE0 with its share of exact exchange set once to the inverse of the layer's electronic permittivity in r²SCAN. r²SCAN adds the shifts from a finer k-mesh and from spin–orbit coupling. The potentials at the atoms of an r²SCAN superlattice line up the two layers, whose middles are held while the interfaces relax, and the barriers are the mean of its two interfaces'."}, "check_against_measurements": {"summary": "The barrier for holes was compared with five measured junctions (Schafranek et al., 2011; Treske et al., 2015; Baniecki et al., 2017; Kim et al., 2019; Hoffmann et al., 2026), which are too few for a verdict. Two of the five are photoemission values that their authors think 0.3 and 0.4 eV too small, and two more junctions were left out since laboratories disagree. Its mean error was 0.58 eV in a value, more than the measured values' mean size of 0.34 eV, and 0.43 eV in a change between two junctions, which beats predicting no change (0.73 eV) only through one of the five. Two barriers calculated as 1.1 eV were measured as 0.16 and 0.30 eV, and one calculated as −0.54 eV as 0.15 eV. HSE06, which hadn't been chosen beforehand, did better on the same five, with 0.37 eV in a value and 0.16 eV in a change. The barrier for electrons did worse than predicting no change, with a mean error of 1.2 eV on six junctions, whose values were derived from valence offsets and gaps, or from tunnelling fits that their authors call underestimates (Kim et al., 2017 and 2019; Cho et al., 2021). Alloys and the gaps are unchecked.", "properties": {"barrier for holes": {"bar": "missed, with too few cases, an error in a change of 0.43 eV, against a bar of 0.35 and 0.73 for predicting no change, and an error in a value of 0.58 eV, against a bar of 0.17", "least_change_taken_as_resolved": "0.75 eV"}}, "failed": {"barrier for electrons": "an error in a change of 0.83 eV, against a bar of 0.13 and 0.27 for predicting no change"}}, "warnings": "An alloy is one small ordered cell, the interfaces are undoped, and the atoms don't vibrate. Whether a layer could be grown, or would relax its strain, separate or take another structure, is untested. Each bulk layer keeps a centre of inversion, so a ferroelectric is calculated unpolarised. The superlattice's free planes can polarise. In five junctions with a titanate, barring their moves in the plane changed the r²SCAN line-up by up to 0.05 eV. Relaxed in the DFT code's r²SCAN, eleven alloys' lattice constants lay from 0.1% below to 0.8% above the interpolated ones, so an alloy's strains can be out by that much. Two B cations in equal amounts are in rock-salt order, whose gap may be far from a random alloy's. The layers share an AO plane at one interface and a BO₂ plane at the other, and the barriers are the mean of the two. Those planes leave no charge even where the cations' valences differ, so any electron gas is left out.", "definitions": "The barrier for electrons is the second layer's conduction edge less the first's, and that for holes is the first's valence edge less the second's. Of the four methods, the last is the result, and the only one that the check against measurements speaks of. The substrate only sets the lattice in the plane. Strain is positive under tension, against a lattice that in an alloy is interpolated linearly between calculated ones.", "barriers_from_the_first_layer_into_the_second_eV": {"r²SCAN": {"electrons": -0.482, "holes": -0.417}, "HSE06": {"electrons": -0.227, "holes": -0.5}, "dielectric-dependent hybrid": {"electrons": -0.417, "holes": -0.871}, "that hybrid with spin–orbit coupling": {"electrons": -0.421, "holes": -0.874}}, "calculated_alignment": "straddling (type I)", "layers": [{"material": "CaSnO₃", "is_an_ordered_model_of_an_alloy": false, "strains_along_the_cell_vectors_in_the_plane_percent": [0.05, 0.05], "principal_strains_in_the_plane_percent": [0.05, 0.05], "strain_along_the_growth_percent": -0.12, "mean_bonds_A": {"Sn–O": 2.063}, "mean_B_O_B_angles_degrees": {"in the plane": 147.4, "across the plane": 145.7}, "electronic_permittivity_r2scan": 3.93, "share_of_exact_exchange": 0.254, "orbitals_of_the_edges_r2scan": {"valence": {"O 2p": 0.989, "Ca 3p": 0.005}, "conduction": {"O 2s": 0.245, "O 2p": 0.224, "Sn 5s": 0.386, "Ca 3s": 0.007, "Ca 4s": 0.138}}, "gap_eV": {"r²SCAN": 3.28, "HSE06": 4.202, "dielectric-dependent hybrid": 4.964, "that hybrid with spin–orbit coupling": 4.968}, "structure_before_relaxing_A": {"symbols": ["O", "O", "O", "O", "O", "O", "O", "O", "O", "O", "O", "O", "Sn", "Sn", "Sn", "Sn", "Ca", "Ca", "Ca", "Ca"], "cell": [[5.596, 0.0, 0.0], [0.0, 5.596, 0.0], [0.0, 0.0, 7.906456]], "positions": [[1.2591, 1.5389, -0.197679], [4.0571, 1.2591, 0.197679], [1.5389, 4.3369, -0.197679], [4.3369, 4.0571, 0.197679], [0.279775, 0.0, 1.976614], [2.518225, 2.798, 1.976614], [1.2591, 1.5389, 4.150907], [4.0571, 1.2591, 3.755549], [1.5389, 4.3369, 4.150907], [4.3369, 4.0571, 3.755549], [-0.279775, 0.0, 5.929842], [3.077775, 2.798, 5.929842], [0.0, 0.0, 0.0], [2.798, 2.798, 0.0], [0.0, 0.0, 3.953228], [2.798, 2.798, 3.953228], [2.798, 0.0, 1.976614], [0.0, 2.798, 1.976614], [2.798, 0.0, 5.929842], [0.0, 2.798, 5.929842]]}, "structure_after_relaxing_A": {"symbols": ["O", "O", "O", "O", "O", "O", "O", "O", "O", "O", "O", "O", "Sn", "Sn", "Sn", "Sn", "Ca", "Ca", "Ca", "Ca"], "cell": [[5.596, 0.0, 0.0], [0.0, 5.596, 0.0], [0.0, 0.0, 7.899636]], "positions": [[1.116985, 1.671864, 7.475083], [3.914985, 1.126136, 0.424553], [1.681015, 4.469864, 7.475083], [4.479015, 3.924136, 0.424553], [0.57343, 0.208162, 1.974909], [2.22457, 3.006162, 1.974909], [1.116985, 1.671864, 4.374371], [3.914985, 1.126136, 3.525265], [1.681015, 4.469864, 4.374371], [4.479015, 3.924136, 3.525265], [5.02257, -0.208162, 5.924727], [3.37143, 2.589838, 5.924727], [0.0, 0.0, -0.0], [2.798, 2.798, -0.0], [0.0, 0.0, 3.949818], [2.798, 2.798, 3.949818], [2.861487, -0.270256, 1.974909], [-0.063487, 2.527744, 1.974909], [2.734513, 0.270256, 5.924727], [0.063487, 3.068256, 5.924727]]}}, {"material": "SrZr₀.₂₅Ti₀.₇₅O₃", "is_an_ordered_model_of_an_alloy": true, "strains_along_the_cell_vectors_in_the_plane_percent": [0.0, 0.0], "principal_strains_in_the_plane_percent": [0.0, 0.0], "strain_along_the_growth_percent": 0.56, "mean_bonds_A": {"Zr–O": 2.072, "Ti–O": 1.97}, "mean_B_O_B_angles_degrees": {"in the plane": 166.5, "across the plane": 173.6}, "electronic_permittivity_r2scan": 5.23, "share_of_exact_exchange": 0.191, "orbitals_of_the_edges_r2scan": {"valence": {"O 2p": 0.996}, "conduction": {"Ti 3d": 0.996}}, "gap_eV": {"r²SCAN": 2.382, "HSE06": 3.475, "dielectric-dependent hybrid": 3.676, "that hybrid with spin–orbit coupling": 3.673}, "structure_before_relaxing_A": {"symbols": ["O", "O", "O", "O", "O", "O", "O", "O", "O", "O", "O", "O", "Zr", "Ti", "Ti", "Ti", "Sr", "Sr", "Sr", "Sr"], "cell": [[5.596, 0.0, 0.0], [0.0, 5.596, 0.0], [0.0, 0.0, 7.914]], "positions": [[1.2591, 1.5389, -0.197848], [4.0571, 1.2591, 0.197848], [1.5389, 4.3369, -0.197848], [4.3369, 4.0571, 0.197848], [0.279802, 0.0, 1.9785], [2.518198, 2.798, 1.9785], [1.2591, 1.5389, 4.154848], [4.0571, 1.2591, 3.759152], [1.5389, 4.3369, 4.154848], [4.3369, 4.0571, 3.759152], [-0.279802, 0.0, 5.9355], [3.077802, 2.798, 5.9355], [0.0, 0.0, 0.0], [2.798, 2.798, 0.0], [0.0, 0.0, 3.957], [2.798, 2.798, 3.957], [2.798, 0.0, 1.9785], [0.0, 2.798, 1.9785], [2.798, 0.0, 5.9355], [0.0, 2.798, 5.9355]]}, "structure_after_relaxing_A": {"symbols": ["O", "O", "O", "O", "O", "O", "O", "O", "O", "O", "O", "O", "Zr", "Ti", "Ti", "Ti", "Sr", "Sr", "Sr", "Sr"], "cell": [[5.596, 0.0, 0.0], [0.0, 5.596, 0.0], [0.003721, -0.018635, 7.958236]], "positions": [[1.195261, 1.680199, 7.882383], [3.896871, 1.190966, 0.072599], [1.70285, 4.386399, 7.885637], [4.40446, 3.897166, 0.075852], [0.115863, -4.1e-05, 2.061096], [2.692986, 2.800578, 2.010647], [1.452199, 1.340436, 4.052174], [4.248472, 1.44127, 3.905747], [1.351249, 4.136095, 4.052489], [4.147522, 4.236929, 3.906061], [5.483858, -0.018594, 5.89714], [2.906735, 2.776788, 5.947589], [-0.0, 0.0, 0.0], [2.798, 2.798, 0.0], [0.001861, -0.009317, 3.979118], [2.799861, 2.788683, 3.979118], [2.79242, -0.020629, 2.063256], [0.009687, 2.782025, 2.063856], [2.807301, 0.001994, 5.89498], [-0.005966, 2.79534, 5.89438]]}}], "superlattice": {"thicknesses_A": {"CaSnO₃": 21.7, "SrZr₀.₂₅Ti₀.₇₅O₃": 25.9}, "atoms_held": [1, 3, 6, 8, 11, 14, 17, 20, 23, 26, 29, 31, 34, 36, 39, 42, 45, 48, 51, 53, 56, 59, 63, 66, 70, 73, 76, 79, 82, 85, 89, 92, 95, 98, 102, 105, 108, 111, 115, 118], "structure_before_relaxing_A": {"symbols": ["O", "O", "O", "O", "O", "O", "O", "O", "O", "O", "O", "O", "O", "O", "O", "O", "O", "O", "O", "O", "O", "O", "O", "O", "O", "O", "O", "O", "O", "O", "O", "O", "O", "Sn", "Sn", "Sn", "Sn", "Sn", "Sn", "Sn", "Sn", "Sn", "Sn", "Sn", "Ca", "Ca", "Ca", "Ca", "Ca", "Ca", "Ca", "Ca", "Ca", "Ca", "Ca", "O", "O", "O", "O", "O", "O", "O", "O", "O", "O", "O", "O", "O", "O", "O", "O", "O", "O", "O", "O", "O", "O", "O", "O", "O", "O", "O", "O", "O", "O", "O", "O", "O", "O", "O", "O", "O", "O", "O", "Zr", "Zr", "Zr", "Ti", "Ti", "Ti", "Ti", "Ti", "Ti", "Ti", "Ti", "Ti", "Ti", "Sr", "Sr", "Sr", "Sr", "Sr", "Sr", "Sr", "Sr", "Sr", "Sr", "Sr", "Sr", "Sr"], "cell": [[5.596, 0.0, 0.0], [0.0, 5.596, 0.0], [0.012093, -0.060564, 47.588266]], "positions": [[1.129078, 1.6113, 47.163713], [1.116985, 1.671864, 7.475083], [1.116985, 1.671864, 15.374719], [3.914985, 1.126136, 8.324189], [3.914985, 1.126136, 16.223825], [1.693108, 4.4093, 47.163713], [1.681015, 4.469864, 7.475083], [1.681015, 4.469864, 15.374719], [4.479015, 3.924136, 8.324189], [4.479015, 3.924136, 16.223825], [0.57343, 0.208162, 1.974909], [0.57343, 0.208162, 9.874545], [0.57343, 0.208162, 17.774181], [2.22457, 3.006162, 1.974909], [2.22457, 3.006162, 9.874545], [2.22457, 3.006162, 17.774181], [1.116985, 1.671864, 4.374371], [1.116985, 1.671864, 12.274007], [1.116985, 1.671864, 20.173643], [3.914985, 1.126136, 3.525265], [3.914985, 1.126136, 11.424901], [3.914985, 1.126136, 19.324537], [1.681015, 4.469864, 4.374371], [1.681015, 4.469864, 12.274007], [1.681015, 4.469864, 20.173643], [4.479015, 3.924136, 3.525265], [4.479015, 3.924136, 11.424901], [4.479015, 3.924136, 19.324537], [5.02257, 5.387838, 5.924727], [5.02257, 5.387838, 13.824363], [3.37143, 2.589838, 5.924727], [3.37143, 2.589838, 13.824363], [3.37143, 2.589838, 21.723999], [0.0, -0.0, 0.0], [5.596, -0.0, 7.899636], [5.596, -0.0, 15.799272], [2.798, 2.798, 7.899636], [2.798, 2.798, 15.799272], [5.596, -0.0, 3.949818], [5.596, -0.0, 11.849454], [5.596, -0.0, 19.74909], [2.798, 2.798, 3.949818], [2.798, 2.798, 11.849454], [2.798, 2.798, 19.74909], [2.861487, 5.325744, 1.974909], [2.861487, 5.325744, 9.874545], [2.861487, 5.325744, 17.774181], [5.532513, 2.527744, 1.974909], [5.532513, 2.527744, 9.874545], [5.532513, 2.527744, 17.774181], [2.734513, 0.270256, 5.924727], [2.734513, 0.270256, 13.824363], [0.063487, 3.068256, 5.924727], [0.063487, 3.068256, 13.824363], [0.063487, 3.068256, 21.723999], [1.19247, 1.694175, 23.637705], [1.196191, 1.67554, 31.595941], [1.199912, 1.656905, 39.554177], [3.897801, 1.186307, 23.786157], [3.901522, 1.167672, 31.744393], [3.905243, 1.149037, 39.702629], [3.896871, 1.190966, 0.072599], [1.700059, 4.400375, 23.640959], [1.70378, 4.38174, 31.599195], [1.707501, 4.363105, 39.557431], [4.40539, 3.892507, 23.78941], [4.409111, 3.873872, 31.747646], [4.412832, 3.855237, 39.705882], [4.40446, 3.897166, 0.075852], [0.116793, -0.0047, 25.774654], [0.120514, -0.023335, 33.73289], [0.124235, -0.04197, 41.691126], [2.693916, 2.795919, 25.724205], [2.697637, 2.777284, 33.682441], [2.701358, 2.758649, 41.640677], [1.453129, 1.335777, 27.765732], [1.45685, 1.317142, 35.723968], [1.460571, 1.298507, 43.682204], [4.249402, 1.436611, 27.619305], [4.253123, 1.417976, 35.577541], [4.256844, 1.399341, 43.535777], [1.352179, 4.131436, 27.766047], [1.3559, 4.112801, 35.724283], [1.359621, 4.094166, 43.682519], [4.148452, 4.23227, 27.619619], [4.152173, 4.213635, 35.577855], [4.155894, 4.195, 43.536091], [5.481067, -0.004618, 21.652462], [5.484788, -0.023253, 29.610698], [5.488509, -0.041888, 37.568934], [5.49223, 5.535477, 45.52717], [2.907665, 2.772129, 29.661147], [2.911386, 2.753494, 37.619383], [2.915107, 2.734859, 45.577619], [5.59693, -0.004659, 23.713558], [5.600651, -0.023294, 31.671794], [5.604372, -0.041929, 39.63003], [2.79893, 2.793341, 23.713558], [2.802651, 2.774706, 31.671794], [2.806372, 2.756071, 39.63003], [2.798, 2.798, 0.0], [5.598791, -0.013976, 27.692676], [5.602512, -0.032611, 35.650912], [5.606233, -0.051246, 43.609148], [2.800791, 2.784024, 27.692676], [2.804512, 2.765389, 35.650912], [2.808233, 2.746754, 43.609148], [2.79335, -0.025288, 25.776814], [2.797071, 5.552077, 33.73505], [2.800792, 5.533442, 41.693286], [0.010617, 2.777366, 25.777414], [0.014338, 2.758731, 33.73565], [0.018059, 2.740096, 41.693886], [2.80451, 0.01597, 21.650302], [2.808231, -0.002665, 29.608538], [2.811952, -0.0213, 37.566774], [2.815673, -0.039935, 45.52501], [5.590964, 2.790681, 29.607938], [5.594685, 2.772046, 37.566174], [5.598406, 2.753411, 45.52441]]}, "structure_after_relaxing_A": {"symbols": ["O", "O", "O", "O", "O", "O", "O", "O", "O", "O", "O", "O", "O", "O", "O", "O", "O", "O", "O", "O", "O", "O", "O", "O", "O", "O", "O", "O", "O", "O", "O", "O", "O", "Sn", "Sn", "Sn", "Sn", "Sn", "Sn", "Sn", "Sn", "Sn", "Sn", "Sn", "Ca", "Ca", "Ca", "Ca", "Ca", "Ca", "Ca", "Ca", "Ca", "Ca", "Ca", "O", "O", "O", "O", "O", "O", "O", "O", "O", "O", "O", "O", "O", "O", "O", "O", "O", "O", "O", "O", "O", "O", "O", "O", "O", "O", "O", "O", "O", "O", "O", "O", "O", "O", "O", "O", "O", "O", "O", "Zr", "Zr", "Zr", "Ti", "Ti", "Ti", "Ti", "Ti", "Ti", "Ti", "Ti", "Ti", "Ti", "Sr", "Sr", "Sr", "Sr", "Sr", "Sr", "Sr", "Sr", "Sr", "Sr", "Sr", "Sr", "Sr"], "cell": [[5.596, 0.0, 0.0], [0.0, 5.596, 0.0], [0.012093, -0.060564, 47.588266]], "positions": [[1.239, 1.5867, 47.325023], [1.116985, 1.671864, 7.475083], [1.119019, 1.66791, 15.358517], [3.914985, 1.126136, 8.324189], [3.914324, 1.123608, 16.229126], [1.678069, 4.328113, 47.326485], [1.681015, 4.469864, 7.475083], [1.680939, 4.469723, 15.378201], [4.479015, 3.924136, 8.324189], [4.479433, 3.924607, 16.22409], [0.541115, 0.191046, 1.976938], [0.57343, 0.208162, 9.874545], [0.567847, 0.222931, 17.759782], [2.310036, 2.95166, 1.91163], [2.22457, 3.006162, 9.874545], [2.225331, 2.980967, 17.764267], [1.117558, 1.667845, 4.355813], [1.116985, 1.671864, 12.274007], [1.085779, 1.685017, 20.176985], [3.900713, 1.111814, 3.487718], [3.914985, 1.126136, 11.424901], [3.901171, 1.119402, 19.370894], [1.670868, 4.457876, 4.34532], [1.681015, 4.469864, 12.274007], [1.647367, 4.4414, 20.085575], [4.479703, 3.919192, 3.478385], [4.479015, 3.924136, 11.424901], [4.440816, 3.934436, 19.323253], [5.018435, 5.384584, 5.917316], [5.02257, 5.387838, 13.824363], [3.369575, 2.589411, 5.909961], [3.37143, 2.589838, 13.824363], [3.258676, 2.754309, 21.785528], [0.016468, -0.017313, 0.018118], [5.596, 0.0, 7.899636], [5.593507, 0.003597, 15.791601], [2.798, 2.798, 7.899636], [2.797122, 2.793592, 15.797291], [5.580698, 0.002193, 3.942474], [5.596, 0.0, 11.849454], [5.599246, -0.010788, 19.715463], [2.802785, 2.794538, 3.921475], [2.798, 2.798, 11.849454], [2.776555, 2.786437, 19.753005], [2.85271, 5.336198, 1.876111], [2.861487, 5.325744, 9.874545], [2.85615, 5.312507, 17.77813], [5.540298, 2.562582, 1.8843], [5.532513, 2.527744, 9.874545], [5.529058, 2.542235, 17.784665], [2.723404, 0.267092, 5.903098], [2.734513, 0.270256, 13.824363], [0.06957, 3.063442, 5.910812], [0.063487, 3.068256, 13.824363], [0.044482, 3.020684, 21.808945], [1.205674, 1.681533, 23.457315], [1.196191, 1.67554, 31.595941], [1.200776, 1.660558, 39.555231], [3.907462, 1.2141, 23.966828], [3.901522, 1.167672, 31.744393], [3.913377, 1.163696, 39.72067], [3.963165, 1.230035, 0.275123], [1.631382, 4.345895, 23.569831], [1.70378, 4.38174, 31.599195], [1.70396, 4.368029, 39.555326], [4.361082, 3.944983, 23.986008], [4.409111, 3.873872, 31.747646], [4.403797, 3.870349, 39.722641], [4.385165, 3.955838, 0.283858], [0.234922, 0.066691, 25.787651], [0.120514, -0.023335, 33.73289], [0.164183, -0.061662, 41.716294], [2.581134, 2.807657, 25.744212], [2.697637, 2.777284, 33.682441], [2.661971, 2.754387, 41.652969], [1.44323, 1.385449, 27.837584], [1.45685, 1.317142, 35.723968], [1.408017, 1.31968, 43.752375], [4.214522, 1.437901, 27.593034], [4.253123, 1.417976, 35.577541], [4.233272, 1.35227, 43.499369], [1.369898, 4.180913, 27.814831], [1.3559, 4.112801, 35.724283], [1.409713, 4.115647, 43.755698], [4.194802, 4.233506, 27.576975], [4.152173, 4.213635, 35.577855], [4.180875, 4.148084, 43.501597], [5.216181, -0.187766, 21.7156], [5.453446, 0.004724, 29.612744], [5.488509, -0.041888, 37.568934], [5.357477, 5.507825, 45.572891], [2.93848, 2.798404, 29.669425], [2.911386, 2.753494, 37.619383], [3.044211, 2.712663, 45.593385], [5.581711, 0.046192, 23.728837], [5.600651, -0.023294, 31.671794], [5.604799, -0.030876, 39.642423], [2.844316, 2.832357, 23.740454], [2.802651, 2.774706, 31.671794], [2.801104, 2.768993, 39.642303], [2.736772, 2.783298, 0.005563], [5.602409, -0.102295, 27.697491], [5.602512, -0.032611, 35.650912], [5.597899, 0.060711, 43.642434], [2.784573, 2.68981, 27.702014], [2.804512, 2.765389, 35.650912], [2.820982, 2.858711, 43.63187], [2.79851, -0.088469, 25.81366], [2.797071, 5.552077, 33.73505], [2.794795, 5.581442, 41.699545], [0.011997, 2.736041, 25.803341], [0.014338, 2.758731, 33.73565], [0.023896, 2.784801, 41.701162], [2.755504, 0.185577, 21.795498], [2.814239, -0.037417, 29.62451], [2.811952, -0.0213, 37.566774], [2.807541, 0.050278, 45.536444], [5.577816, 2.759658, 29.621437], [5.594685, 2.772046, 37.566174], [5.598843, 2.840434, 45.540964]]}}, "run_times": ["r²SCAN relaxation of a strained layer in the DFT code, 4 runs (20 atoms): 19 to 65 s each on 16 vCPUs (AMD EPYC, Intel Xeon).", "r²SCAN bands and permittivity of a strained layer in the DFT code, 2 runs (20 atoms): 85 to 90 s each on 16 vCPUs (AMD EPYC).", "r²SCAN, HSE06, dielectric-dependent hybrid and spin–orbit levels of a strained layer in the DFT code, 2 runs (20 atoms): 106 to 234 s each on 16 vCPUs (AMD EPYC, Intel Xeon).", "r²SCAN relaxation of the superlattice (120 atoms): 247 s on 16 vCPUs (Intel Xeon)."]}